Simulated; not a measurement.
{"formula": "SrYIn2", "space_group": "P4/mmm", "property": "Bader charges", "method": {"name": "r²SCAN, with Bader's analysis of the density", "program": "our DFT code", "known_error": "In our tests on over 100 crystals, our DFT code's and VASP's mean charges of an element differed by 0.01 e in the median, and by about 0.3 e at most, in perchlorates, where our DFT code's match a calculation with all the electrons."}, "notes": ["A Bader charge is not an oxidation state: in a salt it's usually smaller, and in an alloy it also counts how the atoms share the space.", "Our own script averages the atoms' charges, and gives any maximum of the density on a bond between two like atoms of a non-metal or metalloid to those atoms.", "Electrons between the atoms, as in an electride, count as an atom's unless the density has a maximum there."], "values": {"mean_charges_e": {"Sr": 1.27, "Y": 1.45, "In": -1.36}, "mean_basin_volumes_Å3": {"Sr": 21.6, "Y": 18.9, "In": 39.2}}, "structure": {"cell": {"a": 3.903, "c": 7.805}, "sites": [["Sr", "1a", 0, 0, 0], ["Y", "1b", 0, 0, 0.5], ["In", "2h", 0.5, 0.5, 0.2788]], "relaxed_in": "r²SCAN", "starting_structure": "a calculated one from the Alexandria database"}, "ground_state": {"method": "r²SCAN", "program": "our DFT code", "energy_above_hull_meV_per_atom": 18, "magnetic_order": "none"}, "run_times": {"this_property": ["Our DFT code, r²SCAN single point with Bader charges (4 atoms, 1,728 k-points): 13 s on 4 vCPUs (AMD EPYC)."]}}